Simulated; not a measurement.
{"formula": "Co3Ni2Pd2", "space_group": "C2/m", "property": "magnetic ground state among collinear orders", "method": {"name": "r²SCAN", "program": "dft", "known_error": "On metals of V to Ni other than oxides and halides in our tests, it told rightly whether a magnet has a net moment or is an antiferromagnet in 82 of 96, made strong magnets' net moments 14% too large on average, and gave moments to 13 of 22 that have no magnetic order. Its competing phases and elements may have used any of our builds. Put on one zero, their energies agreed within 0.13 meV per atom in nine of ten, but about one magnetic run in fifty ended in another state."}, "notes": ["The moments are spins alone, and a site's is that within a sphere whose radius is about 0.4 of its atom's shortest bond.", "A label such as Co1 counts that element's sites, in the structure's order.", "Moments that are too large can reverse the polarisation's sign, as they do in iron.", "r²SCAN puts the magnetic metals Cr, Fe and Co too low in energy beside many of their compounds, so one that has been made can seem unstable, most of all where that element is among its competing phases.", "In our tests r²SCAN made most magnetic metals' net moments too large, a few by over half. A weak moment can be several times too large, and even a large one may not be real."], "caution": "Some of these results are doubtful; see the notes after them.", "structure": {"cell": {"a": 9.189, "b": 2.86, "c": 6.542, "beta": 97.08}, "sites": [["Co", "2a", 0, 0, 0], ["Co", "4i", 0.2913, 0, 0.8757], ["Ni", "4i", 0.4098, 0, 0.2568], ["Pd", "4i", 0.1297, 0, 0.4156]], "relaxed_in": "r²SCAN", "starting_structure": "a calculated one from the Alexandria database"}, "values": {"magnetic_order": "ferromagnetic", "kind_of_order_is_decided_in_this_method": true, "net_moment_μB_per_formula_unit": 8.01, "magnetisation_T": 1.09, "site_moments_μB": {"Co1": 2.09, "Co2": 2.13, "Ni": 0.86, "Pd": 0.22}, "spin_polarisation_at_fermi_level_percent": -67, "list_of_orders": [{"order": "parallel spins", "energy_meV_per_magnetic_atom": 0}, {"order": "spins opposed in none of the Co2–Co2 pairs at 2.40 Å, none of the Co2–Ni pairs at 2.42 Å, none of the Co1–Ni pairs at 2.43 Å and all of the Ni–Ni pairs at 3.21 Å", "energy_meV_per_magnetic_atom": 18.5}, {"order": "spins opposed in 1/4 of the Co2–Co2 pairs at 2.40 Å, 1/4 of the Co2–Ni pairs at 2.42 Å, 1/4 of the Co1–Ni pairs at 2.43 Å and half of the Ni–Ni pairs at 3.21 Å (0.3 to 0.8 μB on Ni)", "energy_meV_per_magnetic_atom": 111}, {"order": "spins opposed in all of the Co2–Co2 pairs at 2.40 Å, all of the Co2–Ni pairs at 2.42 Å, none of the Co1–Ni pairs at 2.43 Å and none of the Ni–Ni pairs at 3.21 Å (0.6 μB on Ni)", "energy_meV_per_magnetic_atom": 164}]}, "ground_state": {"method": "r²SCAN", "program": "dft", "energy_above_hull_meV_per_atom": 66}, "notes_on_the_results": {"notes": ["By their coarse meshes of k-points, the list's energies can be several meV off.", "The polarisation is averaged over about 0.1 eV, and is negative since it favours the minority spin.", "The crystal's relaxation moved far from the starting structure.", "This is the lowest state found from 30 collinear starts. The list's distances and energies, per Co or Ni atom, are from rougher runs with fewer k-points, on the structure to which parallel spins first relaxed. With the two compared states relaxed and with the full k-points, the best other state lies 16.0 meV per Co or Ni atom higher. The list leaves out further states, from +164 up."]}}